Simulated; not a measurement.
{"formula": "NaAlH3BP2O10", "space_group": "C2/c", "property": "orbital make-up of the electronic states", "method": {"name": "r²SCAN, with Löwdin's projections of the states", "program": "our DFT code", "known_error": "In our tests on 61 crystals, our DFT code and VASP agreed within 0.05 eV on a centre and 1 point on a share nine times in ten, but another choice of orbitals often changes a share by 10 to 60% of itself, and typically moves a centre by 0.1 eV, or by 0.3 for an early metal's d and 0.7 for a metal's p."}, "notes": ["Our DFT code projects the states on free atoms' orbitals, made orthogonal by Löwdin's method, and our own script averages over energy, so counts and shares are approximate.", "A shell's centre is the mean energy of the middle 80% of its filled states, over all its element's atoms, and its marks are the means around their 10% and 90% points. Its count includes its share of the bonds, so a formally empty shell has one too.", "What a shell has below the lowest energy that is counted, as in the 2s bands of N, O and F, is left out, so its count can be short.", "Energies are from the valence-band top, and states are counted down to −12 eV. A shell may have gaps between its marks, so its centre is a mean and needn't be a level. Weight in a distant band can pull a mark far out, and the centre too.", "The shares of the highest filled and the lowest empty state are means over any states that are degenerate with them. Those within 0.3 eV can differ, since a flatter band nearby can outweigh that state.", "The remaining notes are on the crystal's structure and ground state.", "The gap in r²SCAN is typically 20 to 30% too narrow, by our tests."], "caution": "Some of these results are doubtful; see the notes after them.", "values": {"filled_shells": {"Al 3p": {"electrons_per_atom": 0.7, "centre_eV": -4.91, "lower_mark_eV": -7.2, "upper_mark_eV": -2.4}, "H 1s": {"electrons_per_atom": 0.4, "centre_eV": -6.72, "lower_mark_eV": -8.3, "upper_mark_eV": -3.6}, "B 2p": {"electrons_per_atom": 1.1, "centre_eV": -6.29, "lower_mark_eV": -8.3, "upper_mark_eV": -3.2}, "P 3p": {"electrons_per_atom": 1.1, "centre_eV": -5.16, "lower_mark_eV": -7.6, "upper_mark_eV": -2.5}, "O 2p": {"electrons_per_atom": 5.0, "centre_eV": -2.99, "lower_mark_eV": -7.2, "upper_mark_eV": -0.5}}, "shares_within_0.3_eV_of_the_valence_band_top_percent": {"O 2p": 98, "the rest": 1}, "shares_within_0.3_eV_of_the_conduction_band_bottom_percent": {"H 1s": 12, "O 2p": 3, "P 3p": 1, "Al 3p": 1, "the rest": 82}, "shares_of_the_highest_filled_state_percent": {"O 2p": 99, "the rest": 1}, "shares_of_the_lowest_empty_state_percent": {"H 1s": 12, "O 2p": 2, "P 3p": 1, "the rest": 85}}, "structure": {"cell": {"a": 10.422, "b": 7.968, "c": 9.006, "beta": 117.13}, "sites": [["Na", "4e", 0, 0.1337, 0.25], ["Al", "4c", 0.25, 0.25, 0], ["H", "4d", 0.25, 0.25, 0.5], ["H", "8f", -0.0029, 0.3177, 0.9327], ["B", "4e", 0, 0.5312, 0.25], ["P", "8f", 0.2248, 0.0663, 0.6807], ["O", "8f", 0.0678, 0.3656, 0.9022], ["O", "8f", 0.1078, 0.42, 0.2424], ["O", "8f", 0.1624, 0.202, 0.543], ["O", "8f", 0.1771, 0.1092, 0.109], ["O", "8f", 0.1781, 0.098, 0.815]], "relaxed_in": "r²SCAN", "starting_structure": "a measured one from the Crystallography Open Database"}, "ground_state": {"method": "r²SCAN", "program": "our DFT code", "energy_above_hull_meV_per_atom": 0, "magnetic_order": "none"}, "notes_on_the_results": {"notes": ["The rest of the states lies in shells that aren't named, such as most elements' outer s, or in no orbital, as between the atoms. At the conduction-band bottom it is so large that the named shells are a poor description. Most metals' empty p shells aren't projected on, so their neighbours' counts and shares take in part of that weight."]}, "run_times": {"this_property": ["Our DFT code, r²SCAN single point with density of states (36 atoms, 48 k-points, 567-point k-mesh for the density of states): 45 s on 16 vCPUs (AMD EPYC)."]}}